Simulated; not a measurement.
{"series": "A film of polar (Pca2₁) Hf₀.₅Zr₀.₅O₂ (111), 8 cation planes thick, at the polar bulk's lattice, between two like electrodes", "what_changes": "both electrodes", "about": "These values are gathered from the members' own records, and the series may have further members that aren't given here. A pair of members is compared in the methods that have both. The methods disagree on it if two put it in opposite orders, each by more than any stated margin, and it's otherwise too close to tell if one is within that margin. Signs are counted likewise. A percentage is null where the mean size is within the margin. Agreement between methods doesn't show that they're right.", "quantities": [{"quantity": "the electron barrier at the top electrode, with the polarisation pointing towards it, with HSE06's band edges, in eV", "methods_and_checks": ["Each is a shorted, periodic stack at 0 K, relaxed in r²SCAN+rVV10 in VASP from one domain, with interfaces that the learned potential PET-MAD proposed. The other methods are single points on that structure. The electrodes are strained onto the film, by amounts and in cells that can differ between members. An alloy is one ordered arrangement. A stack with an electrode of pure Fe, Co or Ni has collinear spin, and any other has no spin, even if it's magnetic. A barrier is the distance from the Fermi level to the film's band edge, extrapolated to its outermost cations along the straight line of the electrostatic potential at its middle's atoms, whose slope is the field. In a polar (001) fluorite that line is fitted with a tail from each face, which falls to 31% a plane, so its field is the one that the middle would have without the faces' distortions. The values with HSE06's edges are r²SCAN+rVV10's, moved by HSE06's shift of the edge in the film's bulk, so for one bulk their changes are r²SCAN+rVV10's own. These ideal interfaces miss our marks against measured ones, which are rough, oxidised and full of defects. Our 52 barriers with HSE06's edges are a mean of 0.6 eV (28%) off, counting three that we couldn't calculate as wholly wrong, and their changes between electrodes 0.47 eV (94%), with 71% of signs right. In GaN the Fermi level always came out too near the valence band, by up to 1.2 eV. In our own tests, HSE06 in the whole stack differed from its edges alone by a mean of 0.15 eV, and by up to 0.7 (25%). An electrode twice as thick moved two stacks' barriers by up to 0.07 eV (3%), and Quantum ESPRESSO matched VASP's PBEsol barriers to a mean of 0.01 eV (under 1%). Faces of nearly the same energy can have very different barriers, and the search can miss a lower one. Between HfO₂, Hf₀.₅Zr₀.₅O₂ and ZrO₂ on one electrode, beyond the usual shift between those films, 30% of the barriers differed by over 0.25 eV (14% of their mean), and the worst by 2.5 eV, which can reverse the change on switching. So such a difference may come from the face that was found, and not from the film or electrode."], "members": [{"member": "Ir(111)", "note": "Its cell has 45 Å², with an electrode strained by up to 2%.", "HSE06's edges on r²SCAN+rVV10's line-up": 2.72}, {"member": "Pt(111)", "note": "Its cell has 45 Å², with an electrode strained by up to 3%. It has doubts on a distorted electrode.", "HSE06's edges on r²SCAN+rVV10's line-up": 2.82}, {"member": "Rh(111)", "note": "Its cell has 45 Å², with an electrode strained by up to 3%.", "HSE06's edges on r²SCAN+rVV10's line-up": 2.6}, {"member": "Ru(0001)", "note": "Its cell has 45 Å², with an electrode strained by up to 3%.", "HSE06's edges on r²SCAN+rVV10's line-up": 2.47}]}, {"quantity": "the electron barrier at the top electrode, with the polarisation pointing towards it, in eV", "methods_and_checks": ["Each is a shorted, periodic stack at 0 K, relaxed in r²SCAN+rVV10 in VASP from one domain, with interfaces that the learned potential PET-MAD proposed. The other methods are single points on that structure. The electrodes are strained onto the film, by amounts and in cells that can differ between members. An alloy is one ordered arrangement. A stack with an electrode of pure Fe, Co or Ni has collinear spin, and any other has no spin, even if it's magnetic. A barrier is the distance from the Fermi level to the film's band edge, extrapolated to its outermost cations along the straight line of the electrostatic potential at its middle's atoms, whose slope is the field. In a polar (001) fluorite that line is fitted with a tail from each face, which falls to 31% a plane, so its field is the one that the middle would have without the faces' distortions. These ideal interfaces miss our marks against measured ones, which are rough, oxidised and full of defects. Our 52 barriers with HSE06's edges are a mean of 0.6 eV (28%) off, counting three that we couldn't calculate as wholly wrong, and their changes between electrodes 0.47 eV (94%), with 71% of signs right. In GaN the Fermi level always came out too near the valence band, by up to 1.2 eV. In our own tests, HSE06 in the whole stack differed from its edges alone by a mean of 0.15 eV, and by up to 0.7 (25%). An electrode twice as thick moved two stacks' barriers by up to 0.07 eV (3%), and Quantum ESPRESSO matched VASP's PBEsol barriers to a mean of 0.01 eV (under 1%). Faces of nearly the same energy can have very different barriers, and the search can miss a lower one. Between HfO₂, Hf₀.₅Zr₀.₅O₂ and ZrO₂ on one electrode, beyond the usual shift between those films, 30% of the barriers differed by over 0.25 eV (14% of their mean), and the worst by 2.5 eV, which can reverse the change on switching. So such a difference may come from the face that was found, and not from the film or electrode."], "members": [{"member": "Ir(111)", "note": "Its cell has 45 Å², with an electrode strained by up to 2%.", "r²SCAN+rVV10": 2.3, "PBEsol": 1.98, "LDA": 1.92, "RPBE": 2.07, "TASK": 2.72}, {"member": "Pt(111)", "note": "Its cell has 45 Å², with an electrode strained by up to 3%. It has doubts on a distorted electrode.", "r²SCAN+rVV10": 2.4, "PBEsol": 2.09, "LDA": 2.04, "RPBE": 2.16, "TASK": 2.85}, {"member": "Rh(111)", "note": "Its cell has 45 Å², with an electrode strained by up to 3%.", "r²SCAN+rVV10": 2.18, "PBEsol": 1.89, "LDA": 1.84, "RPBE": 1.96, "TASK": 2.58}, {"member": "Ru(0001)", "note": "Its cell has 45 Å², with an electrode strained by up to 3%.", "r²SCAN+rVV10": 2.05, "PBEsol": 1.75, "LDA": 1.71, "RPBE": 1.83, "TASK": 2.43}], "agreement": {"margin": 0.05, "all methods": {"on_each_member's_sign": {"agree": 4, "disagree": 0}, "on_each_pair's_order": {"agree": 6, "disagree": 0}}, "PBEsol against r²SCAN+rVV10": {"on_each_member's_sign": {"agree": 4, "disagree": 0}, "on_each_pair's_order": {"agree": 6, "disagree": 0}, "mean_difference": -0.305, "mean_absolute_difference_as_percent_of_the_mean_size": 13.7, "mean_absolute_difference_in_changes_between_members_as_percent_of_their_mean_size": 8.5}, "LDA against r²SCAN+rVV10": {"on_each_member's_sign": {"agree": 4, "disagree": 0}, "on_each_pair's_order": {"agree": 6, "disagree": 0}, "mean_difference": -0.355, "mean_absolute_difference_as_percent_of_the_mean_size": 15.9, "mean_absolute_difference_in_changes_between_members_as_percent_of_their_mean_size": 12.0}, "RPBE against r²SCAN+rVV10": {"on_each_member's_sign": {"agree": 4, "disagree": 0}, "on_each_pair's_order": {"agree": 6, "disagree": 0}, "mean_difference": -0.227, "mean_absolute_difference_as_percent_of_the_mean_size": 10.2, "mean_absolute_difference_in_changes_between_members_as_percent_of_their_mean_size": 6.0}, "TASK against r²SCAN+rVV10": {"on_each_member's_sign": {"agree": 4, "disagree": 0}, "on_each_pair's_order": {"agree": 6, "disagree": 0}, "mean_difference": 0.413, "mean_absolute_difference_as_percent_of_the_mean_size": 18.5, "mean_absolute_difference_in_changes_between_members_as_percent_of_their_mean_size": 19.7}}}, {"quantity": "the electron barrier at the top electrode, with the polarisation pointing away from it, with HSE06's band edges, in eV", "methods_and_checks": ["Each is a shorted, periodic stack at 0 K, relaxed in r²SCAN+rVV10 in VASP from one domain, with interfaces that the learned potential PET-MAD proposed. The other methods are single points on that structure. The electrodes are strained onto the film, by amounts and in cells that can differ between members. An alloy is one ordered arrangement. A stack with an electrode of pure Fe, Co or Ni has collinear spin, and any other has no spin, even if it's magnetic. A barrier is the distance from the Fermi level to the film's band edge, extrapolated to its outermost cations along the straight line of the electrostatic potential at its middle's atoms, whose slope is the field. In a polar (001) fluorite that line is fitted with a tail from each face, which falls to 31% a plane, so its field is the one that the middle would have without the faces' distortions. The values with HSE06's edges are r²SCAN+rVV10's, moved by HSE06's shift of the edge in the film's bulk, so for one bulk their changes are r²SCAN+rVV10's own. These ideal interfaces miss our marks against measured ones, which are rough, oxidised and full of defects. Our 52 barriers with HSE06's edges are a mean of 0.6 eV (28%) off, counting three that we couldn't calculate as wholly wrong, and their changes between electrodes 0.47 eV (94%), with 71% of signs right. In GaN the Fermi level always came out too near the valence band, by up to 1.2 eV. In our own tests, HSE06 in the whole stack differed from its edges alone by a mean of 0.15 eV, and by up to 0.7 (25%). An electrode twice as thick moved two stacks' barriers by up to 0.07 eV (3%), and Quantum ESPRESSO matched VASP's PBEsol barriers to a mean of 0.01 eV (under 1%). Faces of nearly the same energy can have very different barriers, and the search can miss a lower one. Between HfO₂, Hf₀.₅Zr₀.₅O₂ and ZrO₂ on one electrode, beyond the usual shift between those films, 30% of the barriers differed by over 0.25 eV (14% of their mean), and the worst by 2.5 eV, which can reverse the change on switching. So such a difference may come from the face that was found, and not from the film or electrode."], "members": [{"member": "Ir(111)", "note": "Its cell has 45 Å², with an electrode strained by up to 2%.", "HSE06's edges on r²SCAN+rVV10's line-up": 2.58}, {"member": "Pt(111)", "note": "Its cell has 45 Å², with an electrode strained by up to 3%. It has doubts on a distorted electrode.", "HSE06's edges on r²SCAN+rVV10's line-up": 2.85}, {"member": "Rh(111)", "note": "Its cell has 45 Å², with an electrode strained by up to 3%.", "HSE06's edges on r²SCAN+rVV10's line-up": 2.49}, {"member": "Ru(0001)", "note": "Its cell has 45 Å², with an electrode strained by up to 3%.", "HSE06's edges on r²SCAN+rVV10's line-up": 2.25}]}, {"quantity": "the electron barrier at the top electrode, with the polarisation pointing away from it, in eV", "methods_and_checks": ["Each is a shorted, periodic stack at 0 K, relaxed in r²SCAN+rVV10 in VASP from one domain, with interfaces that the learned potential PET-MAD proposed. The other methods are single points on that structure. The electrodes are strained onto the film, by amounts and in cells that can differ between members. An alloy is one ordered arrangement. A stack with an electrode of pure Fe, Co or Ni has collinear spin, and any other has no spin, even if it's magnetic. A barrier is the distance from the Fermi level to the film's band edge, extrapolated to its outermost cations along the straight line of the electrostatic potential at its middle's atoms, whose slope is the field. In a polar (001) fluorite that line is fitted with a tail from each face, which falls to 31% a plane, so its field is the one that the middle would have without the faces' distortions. These ideal interfaces miss our marks against measured ones, which are rough, oxidised and full of defects. Our 52 barriers with HSE06's edges are a mean of 0.6 eV (28%) off, counting three that we couldn't calculate as wholly wrong, and their changes between electrodes 0.47 eV (94%), with 71% of signs right. In GaN the Fermi level always came out too near the valence band, by up to 1.2 eV. In our own tests, HSE06 in the whole stack differed from its edges alone by a mean of 0.15 eV, and by up to 0.7 (25%). An electrode twice as thick moved two stacks' barriers by up to 0.07 eV (3%), and Quantum ESPRESSO matched VASP's PBEsol barriers to a mean of 0.01 eV (under 1%). Faces of nearly the same energy can have very different barriers, and the search can miss a lower one. Between HfO₂, Hf₀.₅Zr₀.₅O₂ and ZrO₂ on one electrode, beyond the usual shift between those films, 30% of the barriers differed by over 0.25 eV (14% of their mean), and the worst by 2.5 eV, which can reverse the change on switching. So such a difference may come from the face that was found, and not from the film or electrode."], "members": [{"member": "Ir(111)", "note": "Its cell has 45 Å², with an electrode strained by up to 2%.", "r²SCAN+rVV10": 2.16, "PBEsol": 1.86, "LDA": 1.8, "RPBE": 1.94, "TASK": 2.58}, {"member": "Pt(111)", "note": "Its cell has 45 Å², with an electrode strained by up to 3%. It has doubts on a distorted electrode.", "r²SCAN+rVV10": 2.42, "PBEsol": 2.11, "LDA": 2.06, "RPBE": 2.18, "TASK": 2.89}, {"member": "Rh(111)", "note": "Its cell has 45 Å², with an electrode strained by up to 3%.", "r²SCAN+rVV10": 2.07, "PBEsol": 1.79, "LDA": 1.75, "RPBE": 1.86, "TASK": 2.46}, {"member": "Ru(0001)", "note": "Its cell has 45 Å², with an electrode strained by up to 3%.", "r²SCAN+rVV10": 1.83, "PBEsol": 1.56, "LDA": 1.51, "RPBE": 1.63, "TASK": 2.19}], "agreement": {"margin": 0.05, "all methods": {"on_each_member's_sign": {"agree": 4, "disagree": 0}, "on_each_pair's_order": {"agree": 5, "disagree": 0, "too_close_to_tell": 1}}, "PBEsol against r²SCAN+rVV10": {"on_each_member's_sign": {"agree": 4, "disagree": 0}, "on_each_pair's_order": {"agree": 6, "disagree": 0}, "mean_difference": -0.29, "mean_absolute_difference_as_percent_of_the_mean_size": 13.7, "mean_absolute_difference_in_changes_between_members_as_percent_of_their_mean_size": 7.5}, "LDA against r²SCAN+rVV10": {"on_each_member's_sign": {"agree": 4, "disagree": 0}, "on_each_pair's_order": {"agree": 5, "disagree": 0, "too_close_to_tell": 1}, "mean_difference": -0.34, "mean_absolute_difference_as_percent_of_the_mean_size": 16.0, "mean_absolute_difference_in_changes_between_members_as_percent_of_their_mean_size": 8.6}, "RPBE against r²SCAN+rVV10": {"on_each_member's_sign": {"agree": 4, "disagree": 0}, "on_each_pair's_order": {"agree": 6, "disagree": 0}, "mean_difference": -0.217, "mean_absolute_difference_as_percent_of_the_mean_size": 10.3, "mean_absolute_difference_in_changes_between_members_as_percent_of_their_mean_size": 7.0}, "TASK against r²SCAN+rVV10": {"on_each_member's_sign": {"agree": 4, "disagree": 0}, "on_each_pair's_order": {"agree": 6, "disagree": 0}, "mean_difference": 0.41, "mean_absolute_difference_as_percent_of_the_mean_size": 19.3, "mean_absolute_difference_in_changes_between_members_as_percent_of_their_mean_size": 19.4}}}, {"quantity": "the upward polarisation in the film's middle, as a share of the bulk's at the same strain, after relaxing from the upward state", "methods_and_checks": ["Each is a shorted, periodic stack at 0 K, relaxed in r²SCAN+rVV10 in VASP from one domain, with interfaces that the learned potential PET-MAD proposed. The other methods are single points on that structure. The electrodes are strained onto the film, by amounts and in cells that can differ between members. An alloy is one ordered arrangement. A stack with an electrode of pure Fe, Co or Ni has collinear spin, and any other has no spin, even if it's magnetic. The barriers' changes on switching also miss our mark. Eight are a mean of 0.7 eV (130%) from measured ones, which is worse than guessing no change. SrRuO₃'s screening length on BaTiO₃ is 2.1 and 3.4 times two measured ones. An electrode twice as thick moved two stacks' changes by 0.05 eV (14 and 10%). Faces of nearly the same energy can have very different barriers, and the search can miss a lower one. Between HfO₂, Hf₀.₅Zr₀.₅O₂ and ZrO₂ on one electrode, beyond the usual shift between those films, 30% of the barriers differed by over 0.25 eV (14% of their mean), and the worst by 2.5 eV, which can reverse the change on switching. So such a difference may come from the face that was found, and not from the film or electrode."], "members": [{"member": "Ir(111)", "note": "Its cell has 45 Å², with an electrode strained by up to 2%.", "r²SCAN+rVV10": 1.04}, {"member": "Pt(111)", "note": "Its cell has 45 Å², with an electrode strained by up to 3%. It has doubts on a distorted electrode.", "r²SCAN+rVV10": 1.0}, {"member": "Rh(111)", "note": "Its cell has 45 Å², with an electrode strained by up to 3%.", "r²SCAN+rVV10": 1.04}, {"member": "Ru(0001)", "note": "Its cell has 45 Å², with an electrode strained by up to 3%.", "r²SCAN+rVV10": 1.07}]}, {"quantity": "the top electrode's electron barrier with the polarisation pointing away from it, less that with it pointing towards it, in eV", "methods_and_checks": ["Each is a shorted, periodic stack at 0 K, relaxed in r²SCAN+rVV10 in VASP from one domain, with interfaces that the learned potential PET-MAD proposed. The other methods are single points on that structure. The electrodes are strained onto the film, by amounts and in cells that can differ between members. An alloy is one ordered arrangement. A stack with an electrode of pure Fe, Co or Ni has collinear spin, and any other has no spin, even if it's magnetic. A barrier is the distance from the Fermi level to the film's band edge, extrapolated to its outermost cations along the straight line of the electrostatic potential at its middle's atoms, whose slope is the field. In a polar (001) fluorite that line is fitted with a tail from each face, which falls to 31% a plane, so its field is the one that the middle would have without the faces' distortions. A cubic electrode on a perovskite starts from one registry in both polarities, and otherwise each polarity has its own lowest interfaces. A change in their bonding can outweigh the imperfect screening, and reverse the sign. The barriers' changes on switching also miss our mark. Eight are a mean of 0.7 eV (130%) from measured ones, which is worse than guessing no change. SrRuO₃'s screening length on BaTiO₃ is 2.1 and 3.4 times two measured ones. An electrode twice as thick moved two stacks' changes by 0.05 eV (14 and 10%). Faces of nearly the same energy can have very different barriers, and the search can miss a lower one. Between HfO₂, Hf₀.₅Zr₀.₅O₂ and ZrO₂ on one electrode, beyond the usual shift between those films, 30% of the barriers differed by over 0.25 eV (14% of their mean), and the worst by 2.5 eV, which can reverse the change on switching. So such a difference may come from the face that was found, and not from the film or electrode."], "members": [{"member": "Ir(111)", "note": "Its cell has 45 Å², with an electrode strained by up to 2%.", "r²SCAN+rVV10": -0.14, "PBEsol": -0.12, "LDA": -0.12, "RPBE": -0.13, "TASK": -0.14}, {"member": "Pt(111)", "note": "Its cell has 45 Å², with an electrode strained by up to 3%. It has doubts on a distorted electrode.", "r²SCAN+rVV10": 0.03, "PBEsol": 0.02, "LDA": 0.03, "RPBE": 0.02, "TASK": 0.05}, {"member": "Rh(111)", "note": "Its cell has 45 Å², with an electrode strained by up to 3%.", "r²SCAN+rVV10": -0.11, "PBEsol": -0.1, "LDA": -0.09, "RPBE": -0.1, "TASK": -0.12}, {"member": "Ru(0001)", "note": "Its cell has 45 Å², with an electrode strained by up to 3%.", "r²SCAN+rVV10": -0.22, "PBEsol": -0.19, "LDA": -0.2, "RPBE": -0.2, "TASK": -0.24}], "agreement": {"margin": 0.05, "all methods": {"on_each_member's_sign": {"agree": 3, "disagree": 0, "too_close_to_tell": 1}, "on_each_pair's_order": {"agree": 5, "disagree": 0, "too_close_to_tell": 1}}, "PBEsol against r²SCAN+rVV10": {"on_each_member's_sign": {"agree": 3, "disagree": 0, "too_close_to_tell": 1}, "on_each_pair's_order": {"agree": 5, "disagree": 0, "too_close_to_tell": 1}, "mean_difference": 0.0125, "mean_absolute_difference_as_percent_of_the_mean_size": 14.0, "mean_absolute_difference_in_changes_between_members_as_percent_of_their_mean_size": 16.7}, "LDA against r²SCAN+rVV10": {"on_each_member's_sign": {"agree": 3, "disagree": 0, "too_close_to_tell": 1}, "on_each_pair's_order": {"agree": 5, "disagree": 0, "too_close_to_tell": 1}, "mean_difference": 0.015, "mean_absolute_difference_as_percent_of_the_mean_size": 12.0, "mean_absolute_difference_in_changes_between_members_as_percent_of_their_mean_size": 7.7}, "RPBE against r²SCAN+rVV10": {"on_each_member's_sign": {"agree": 3, "disagree": 0, "too_close_to_tell": 1}, "on_each_pair's_order": {"agree": 5, "disagree": 0, "too_close_to_tell": 1}, "mean_difference": 0.0075, "mean_absolute_difference_as_percent_of_the_mean_size": 10.0, "mean_absolute_difference_in_changes_between_members_as_percent_of_their_mean_size": 11.5}, "TASK against r²SCAN+rVV10": {"on_each_member's_sign": {"agree": 3, "disagree": 0, "too_close_to_tell": 1}, "on_each_pair's_order": {"agree": 5, "disagree": 0, "too_close_to_tell": 1}, "mean_difference": -0.0025, "mean_absolute_difference_as_percent_of_the_mean_size": 10.0, "mean_absolute_difference_in_changes_between_members_as_percent_of_their_mean_size": 16.7}}}, {"quantity": "the top electrode's effective screening length, in Å", "methods_and_checks": ["Each is a shorted, periodic stack at 0 K, relaxed in r²SCAN+rVV10 in VASP from one domain, with interfaces that the learned potential PET-MAD proposed. The other methods are single points on that structure. The electrodes are strained onto the film, by amounts and in cells that can differ between members. An alloy is one ordered arrangement. A stack with an electrode of pure Fe, Co or Ni has collinear spin, and any other has no spin, even if it's magnetic. A barrier is the distance from the Fermi level to the film's band edge, extrapolated to its outermost cations along the straight line of the electrostatic potential at its middle's atoms, whose slope is the field. In a polar (001) fluorite that line is fitted with a tail from each face, which falls to 31% a plane, so its field is the one that the middle would have without the faces' distortions. The effective screening length is ε₀ times the barrier's change on switching, over the displacement field's. A cubic electrode on a perovskite starts from one registry in both polarities, and otherwise each polarity has its own lowest interfaces. A change in their bonding can outweigh the imperfect screening, and reverse the sign. The barriers' changes on switching also miss our mark. Eight are a mean of 0.7 eV (130%) from measured ones, which is worse than guessing no change. SrRuO₃'s screening length on BaTiO₃ is 2.1 and 3.4 times two measured ones. An electrode twice as thick moved two stacks' changes by 0.05 eV (14 and 10%). Faces of nearly the same energy can have very different barriers, and the search can miss a lower one. Between HfO₂, Hf₀.₅Zr₀.₅O₂ and ZrO₂ on one electrode, beyond the usual shift between those films, 30% of the barriers differed by over 0.25 eV (14% of their mean), and the worst by 2.5 eV, which can reverse the change on switching. So such a difference may come from the face that was found, and not from the film or electrode."], "members": [{"member": "Ir(111)", "note": "Its cell has 45 Å², with an electrode strained by up to 2%.", "r²SCAN+rVV10": -0.018}, {"member": "Pt(111)", "note": "Its cell has 45 Å², with an electrode strained by up to 3%. It has doubts on a distorted electrode.", "r²SCAN+rVV10": 0.004}, {"member": "Rh(111)", "note": "Its cell has 45 Å², with an electrode strained by up to 3%.", "r²SCAN+rVV10": -0.015}, {"member": "Ru(0001)", "note": "Its cell has 45 Å², with an electrode strained by up to 3%.", "r²SCAN+rVV10": -0.029}]}, {"quantity": "the field along the polarisation, in MV/cm", "methods_and_checks": ["Each is a shorted, periodic stack at 0 K, relaxed in r²SCAN+rVV10 in VASP from one domain, with interfaces that the learned potential PET-MAD proposed. The other methods are single points on that structure. The electrodes are strained onto the film, by amounts and in cells that can differ between members. An alloy is one ordered arrangement. A stack with an electrode of pure Fe, Co or Ni has collinear spin, and any other has no spin, even if it's magnetic. A barrier is the distance from the Fermi level to the film's band edge, extrapolated to its outermost cations along the straight line of the electrostatic potential at its middle's atoms, whose slope is the field. In a polar (001) fluorite that line is fitted with a tail from each face, which falls to 31% a plane, so its field is the one that the middle would have without the faces' distortions. A cubic electrode on a perovskite starts from one registry in both polarities, and otherwise each polarity has its own lowest interfaces. A change in their bonding can outweigh the imperfect screening, and reverse the sign. The barriers' changes on switching also miss our mark. Eight are a mean of 0.7 eV (130%) from measured ones, which is worse than guessing no change. SrRuO₃'s screening length on BaTiO₃ is 2.1 and 3.4 times two measured ones. An electrode twice as thick moved two stacks' changes by 0.05 eV (14 and 10%). Faces of nearly the same energy can have very different barriers, and the search can miss a lower one. Between HfO₂, Hf₀.₅Zr₀.₅O₂ and ZrO₂ on one electrode, beyond the usual shift between those films, 30% of the barriers differed by over 0.25 eV (14% of their mean), and the worst by 2.5 eV, which can reverse the change on switching. So such a difference may come from the face that was found, and not from the film or electrode."], "members": [{"member": "Ir(111)", "note": "Its cell has 45 Å², with an electrode strained by up to 2%.", "r²SCAN+rVV10": 0.66, "PBEsol": 0.59, "LDA": 0.58, "RPBE": 0.64, "TASK": 0.66}, {"member": "Pt(111)", "note": "Its cell has 45 Å², with an electrode strained by up to 3%. It has doubts on a distorted electrode.", "r²SCAN+rVV10": -0.12, "PBEsol": -0.09, "LDA": -0.12, "RPBE": -0.09, "TASK": -0.22}, {"member": "Rh(111)", "note": "Its cell has 45 Å², with an electrode strained by up to 3%.", "r²SCAN+rVV10": 0.55, "PBEsol": 0.48, "LDA": 0.45, "RPBE": 0.48, "TASK": 0.57}, {"member": "Ru(0001)", "note": "Its cell has 45 Å², with an electrode strained by up to 3%.", "r²SCAN+rVV10": 1.08, "PBEsol": 0.94, "LDA": 0.96, "RPBE": 0.96, "TASK": 1.14}], "agreement": {"margin": 0.3, "all methods": {"on_each_member's_sign": {"agree": 3, "disagree": 0, "too_close_to_tell": 1}, "on_each_pair's_order": {"agree": 5, "disagree": 0, "too_close_to_tell": 1}}, "PBEsol against r²SCAN+rVV10": {"on_each_member's_sign": {"agree": 3, "disagree": 0, "too_close_to_tell": 1}, "on_each_pair's_order": {"agree": 5, "disagree": 0, "too_close_to_tell": 1}, "mean_difference": -0.0625, "mean_absolute_difference_as_percent_of_the_mean_size": 12.9, "mean_absolute_difference_in_changes_between_members_as_percent_of_their_mean_size": 13.7}, "LDA against r²SCAN+rVV10": {"on_each_member's_sign": {"agree": 3, "disagree": 0, "too_close_to_tell": 1}, "on_each_pair's_order": {"agree": 5, "disagree": 0, "too_close_to_tell": 1}, "mean_difference": -0.075, "mean_absolute_difference_as_percent_of_the_mean_size": 12.4, "mean_absolute_difference_in_changes_between_members_as_percent_of_their_mean_size": 10.2}, "RPBE against r²SCAN+rVV10": {"on_each_member's_sign": {"agree": 3, "disagree": 0, "too_close_to_tell": 1}, "on_each_pair's_order": {"agree": 5, "disagree": 0, "too_close_to_tell": 1}, "mean_difference": -0.045, "mean_absolute_difference_as_percent_of_the_mean_size": 10.0, "mean_absolute_difference_in_changes_between_members_as_percent_of_their_mean_size": 13.5}, "TASK against r²SCAN+rVV10": {"on_each_member's_sign": {"agree": 3, "disagree": 0, "too_close_to_tell": 1}, "on_each_pair's_order": {"agree": 5, "disagree": 0, "too_close_to_tell": 1}, "mean_difference": -0.005, "mean_absolute_difference_as_percent_of_the_mean_size": 7.5, "mean_absolute_difference_in_changes_between_members_as_percent_of_their_mean_size": 13.5}}}]}